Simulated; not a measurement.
{"formula": "KLuW2O8", "space_group": "C2/c", "property": "the optical frequencies, with the atoms that move in each", "method": {"name": "lattice dynamics at Γ, starting from the crystal as relaxed in PBEsol", "program": "our DFT code", "run_in": "PBEsol", "as_run": ["Our DFT code calculated the vibrations at Γ by perturbation theory in PBEsol, for the relaxed crystal."], "in_general": "The harmonic frequencies at the zone centre of the primitive cell are calculated in the ground state's own method and magnetic order, for a metal or an insulator. They leave out the longitudinal shift, anharmonicity and the rest of the zone, so they can't show that a crystal is stable. Against 15 or more crystals' measurements, r²SCAN's and HSE06's highest frequency was typically 2 or 3% off, more if soft. Our DFT code gives the force constants, or VASP the forces on displaced atoms, from which our own scripts take them. The scripts impose the crystal's symmetry and the acoustic sum rule, and find the modes."}, "notes": ["Our DFT code calculated the vibrations at Γ by perturbation theory in PBEsol, for the relaxed crystal."], "values": {"lowest_optical_vibration_at_Γ_in_cm⁻¹": 58, "highest_vibration_at_Γ_without_the_longitudinal_shift_in_cm⁻¹": 921}, "structure": {"cell": {"a": 10.63, "b": 10.245, "c": 7.441, "beta": 130.91}, "sites": [["K", "4e", 0, 0.2035, 0.25], ["Lu", "4e", 0, 0.7727, 0.25], ["W", "8f", 0.1982, 0.5002, 0.2342], ["O", "8f", 0.0207, 0.3898, 0.9668], ["O", "8f", 0.1263, 0.0875, 0.6885], ["O", "8f", 0.1923, 0.4259, 0.4478], ["O", "8f", 0.218, 0.1576, 0.1189]], "relaxed_in": "PBEsol", "starting_structure": "a measured one from the Crystallography Open Database"}, "notes_on_the_results": {"notes": ["Optical vibrations at Γ in cm⁻¹, each with the element that has the largest share of its kinetic energy: 58 (56% Lu), 84 (82% W), 94 (47% K), 99 (49% W), 101 (36% W), 105 (49% K), 109 (71% K), 109 (39% W), 109 (50% Lu), 115 (58% W), 122 (76% K), 127 (44% K), 133 (56% K), 141 (67% W), 146 (65% K), 149 (37% K), 159 (85% O), 162 (73% O), 171 (70% W), 174 (83% O), 185 (45% W), 198 (51% W), 203 (95% O), 213 (48% W), 216 (54% O), 229 (87% O), 230 (92% O), 253 (85% O), 255 (58% O), 277 (90% O), 277 (78% O), 283 (99% O), 283 (97% O), 295 (95% O), 299 (99% O), 306 (91% O), 318 (96% O), 330 (93% O), 332 (93% O), 340 (86% O), 354 (88% O), 366 (93% O), 371 (93% O), 382 (94% O), 391 (87% O), 405 (96% O), 424 (96% O), 426 (99% O), 426 (99% O), 442 (99% O), 456 (88% O), 516 (100% O), 519 (100% O), 590 (92% O), 603 (92% O), 657 (98% O), 663 (98% O), 704 (95% O), 722 (95% O), 750 (93% O), 762 (93% O), 768 (92% O), 768 (92% O), 793 (92% O), 823 (93% O), 864 (99% O), 895 (97% O), 908 (98% O), 921 (97% O). In a polar crystal these are the transverse frequencies.", "Each element's frequency in cm⁻¹, if one of its atoms moved in every primitive cell, all in step, with the other atoms held, as a root mean square over sites and directions: K 125, Lu 137, W 262 and O 511. The root mean square of all the frequencies at Γ, with the three acoustic ones as zero, is 434 cm⁻¹."]}, "run_times": {"this_calculation": ["Our DFT code, PBEsol DFPT Γ-point phonons with their ground state (24 atoms, 3×3×3 k-mesh): 21 s on 16 vCPUs (AMD EPYC)."]}}